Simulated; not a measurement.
{"formula": "SnSe2", "space_group": "I-42d", "property": "electric field gradients and quadrupole couplings", "method": {"name": "r²SCAN+rVV10", "program": "dft", "known_error": "In our tests on 74 crystals, 83 quadrupole couplings of various elements lay typically 10% from the measured ones, and within 25% four times in five, though small ones can be far off."}, "notes": ["The gradients are for atoms at rest. Vzz is the tensor's principal value of largest size.", "Spin–orbit coupling is left out, which can move the gradients at and beside Sn. In our tests it moved some heavy elements' by next to nothing, and Bi's in Bi₂Se₃ by over half.", "The remaining notes are on the crystal's structure and ground state.", "The gap in r²SCAN+rVV10 is typically 20 to 30% too narrow, by our tests."], "structure": {"cell": {"a": 5.818, "c": 10.801}, "sites": [["Sn", "4a", 0, 0, 0], ["Se", "8d", 0.2739, 0.25, 0.125]], "relaxed_in": "r²SCAN+rVV10", "starting_structure": "a calculated one from the Alexandria database"}, "values": {"sites": {"Sn": {"Vzz_1e21_V_per_m2": 1.4, "asymmetry": 0.0}, "Se": {"Vzz_1e21_V_per_m2": -39.8, "asymmetry": 0.35, "Vzz_axis": "at 90° to its shortest bond (to Sn)"}}}, "ground_state": {"method": "r²SCAN+rVV10", "program": "dft", "energy_above_hull_meV_per_atom": 67, "magnetic_order": "none"}, "notes_on_the_results": {"notes": ["By Löwdin's projections, Se's p orbital along the axis of Vzz holds 1.80 electrons, and the two across it 1.32 each on average. These counts move charge from anions to cations, so they compare only between sites with like neighbours, and to about 0.03 electron. In our tests such counts followed large changes of a gradient, but not always those of about 10%.", "The remaining notes are on the crystal's structure and ground state.", "The crystal lies 67 meV per atom above another structure of this formula, a measured one (COD 1548807) in space group P-3m1."]}, "run_times": {"this_property": ["r²SCAN+rVV10 single point with electric field gradients (6 atoms, 200 k-points): 17 s on 4 vCPUs (AMD EPYC).", "r²SCAN+rVV10 single point (6 atoms, 200 k-points): 21 s on 4 vCPUs (AMD EPYC).", "Together these used 2.5 vCPU-minutes."]}}